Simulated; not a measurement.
{"formula": "Cu2HgGeTe2S2", "space_group": "Fmm2", "property": "lattice thermal conductivity", "of": {"temperature_K": 300}, "method": {"name": "the phonons' Boltzmann equation with three-phonon, four-phonon and isotope scattering but none by electrons, and wave-like tunnelling between branches, on forces from r²SCAN", "program": "The DFT code, phono3py 4.13 and FourPhonon 1.3, with our own scripts for the force constants", "known_error": "In our tests near 300 K, some in PBEsol, crystals that were too anharmonic for this method or had imaginary modes came out at 0.3 to 4 times the measured value."}, "notes": ["Te and S are ordered here on sites with like surroundings, over which a real sample may mix them at random. The conductivity is the ordered model's. Scattering by disorder is left out, so the disordered alloy's may be several times lower, above all where it mixes unlike masses.", "In r²SCAN the crystal has no gap, or one of under 0.1 eV. Heat that electrons carry, which is most of a good metal's, is left out, and so is their scattering of phonons. In our test, InAs, InSb and black phosphorus, whose calculated gaps are under 0.1 eV, came within 13% of their measured conductivities. Cu, TiC and θ-TaN came within 15% of the lattice's part in published calculations that have that scattering, but W was 4 times as high. Al was about 2 to 3.5 times as high as published even without it. TiN, HfN, TaC and NbC, which were checked for their high values, were 4 to 9 times as high as published lattice parts.", "The supercells' electrons are smeared by 0.2 eV, which weakens any anomaly that comes from the Fermi surface.", "Wavevectors q are in the reciprocal axes of the conventional cell.", "The values leave out spin–orbit coupling.", "The remaining notes are on the crystal's structure and ground state.", "r²SCAN puts Cu's and Ag's filled d levels too high, so such a compound's gap is typically 0.6 to 1.1 eV too narrow, and can close."], "caution": "Some of these results are doubtful; see the notes after them.", "structure": {"cell": {"a": 8.285, "b": 8.332, "c": 11.199}, "sites": [["Cu", "8b", 0.25, 0.25, 0], ["Hg", "4a", 0, 0, 0.2197], ["Ge", "4a", 0, 0, 0.7109], ["Te", "8c", 0, 0.2322, 0.8642], ["S", "8d", 0.2231, 0, 0.5901]], "relaxed_in": "r²SCAN", "starting_structure": "a calculated one from the Open Quantum Materials Database"}, "values": {"conductivity_W_per_m_K": null}, "ground_state": {"method": "r²SCAN", "program": "dft", "energy_above_hull_meV_per_atom": 81, "magnetic_order": "none"}, "notes_on_the_results": {"notes": ["The conductivity isn't settled, since at 300 K the calculated widths of its phonons are on average 9.8% of their frequencies, and we trust this perturbation theory only up to 8%. Without four-phonon scattering, whose calculated rates are unsure once they are so high, the mean width would be 5.7%. The fitted force constants give no imaginary phonon.", "The solution itself came to 0.51 W/(m K), as a mean over directions. That and the figures below may be far off, and count as no values. In our tests, crystals that were too anharmonic mostly came out at 0.4 to 0.9 times their measured conductivities, but CuI at 4 times. The force constants were fitted to the forces in 178 randomly displaced supercells, without the long-range forces of Born charges, which need a gap.", "By direction, the solution came to 0.54 W/(m K) along a, 0.54 along b and 0.46 along c.", "The heat capacity is 1.63 MJ/(m³ K). In displacements as large as classical thermal motion's, the cubic forces are 23% of the harmonic ones. The strongest bonds set that figure, which says little of a loosely held atom. Over all the modes, most of which carry little heat, the phonons' widths are on average 9.8% of their frequencies, and would be 5.7% without four-phonon scattering. Four-phonon collisions make 36% of the scattering of those that carry the heat.", "Half of the heat is carried by phonons below 54 cm⁻¹, and nine tenths below 101, in a spectrum that reaches 330 and whose widest gap runs from 271 to 308. Half is carried by free paths of over 3.5 nm, in modes that hold 2.1% of the heat capacity. Half is carried by phonons that are faster than 1.5 km/s, and half by those that live longer than 2.8 ps. These medians follow whichever modes still carry the heat, so more scattering can raise them.", "By frequency, in steps of 20 cm⁻¹ from zero, the shares of the heat are 24, 13, 19, 25, 8, 6 and 1%, with 4% above 140. By branch, counted from the lowest at each wavevector, the first 6 carry 6, 23, 9, 9, 6 and 7%, and the other 18 together 40%.", "These are the 8 modes with the largest shares of the heat on this mesh of 1,620 wavevectors, each with its number of equivalent wavevectors, its frequency, speed and lifetime, and their joint share: branch 2 at q = (0, 0, 1/5), ×2, 13 cm⁻¹, 2.0 km/s, 65 ps, 4.3%; branch 2 at q = (1/9, 0, 1/5), ×4, 14 cm⁻¹, 1.9 km/s, 37 ps, 3.0%; branch 2 at q = (0, 1/9, 1/5), ×4, 13 cm⁻¹, 1.7 km/s, 37 ps, 2.6%; branch 2 at q = (0, 1/9, 0), ×2, 10 cm⁻¹, 2.1 km/s, 50 ps, 2.5%; branch 1 at q = (1/9, 0, 0), ×2, 7 cm⁻¹, 1.5 km/s, 94 ps, 2.2%; branch 2 at q = (1/9, 1/9, 0), ×4, 14 cm⁻¹, 2.1 km/s, 17 ps, 1.5%; branch 3 at q = (0, 0, 1/5), ×2, 20 cm⁻¹, 3.2 km/s, 6.6 ps, 1.1%; branch 1 at q = (2/9, 0, 0), ×2, 13 cm⁻¹, 1.4 km/s, 59 ps, 1.0%. The modes nearest Γ also stand for the longer waves that the mesh misses, so their shares, and those of the lowest frequencies, depend on the mesh. The four-phonon rates are sampled at random, so the lifetime and share of a mode that is scattered mostly that way can be far off.", "It would be 101% higher without four-phonon scattering, 1% higher with one isotope of each element, and 1% lower by relaxation times, which treat every collision as resisting the flow. The rise without four-phonon scattering is more than those collisions' share suggests, partly since it rests on modes with little other scattering, which are sampled coarsely. Tunnelling between modes gives 24% of it, or 0.12 W/(m K), which is left out of the shares of the heat above. Our own correction for the longest sound waves, which phono3py's mesh samples poorly, gives 6% of the conductivity. In grains of 100 nm, whose walls scatter every phonon, it is 0.46 W/(m K), or 90% as much. That includes 0.12 W/(m K) of tunnelling, which was calculated again with the walls' scattering added to the modes' widths. Of the heat in those grains, tunnelling aside, half is carried below 59 cm⁻¹ and nine tenths below 105, and the lowest three branches carry 30%. With tunnelling, the conductivity within such a grain is 0.50 W/(m K) along a, 0.50 along b and 0.39 along c. Tunnelling isn't calculated again for the mean values without four-phonon scattering and with one isotope of each element, but is held at 0.12 W/(m K).", "By the fitted force constants, the lowest optical mode at Γ is 19 cm⁻¹, moving the atoms mostly along a, with 64% of its kinetic energy on Hg, 22% on Te and 13% on Cu; and the lowest mode of the waves that double the cell, at the zone-boundary point q = (0, 0, 1), is 8 cm⁻¹, moving the atoms mostly along a, with 79% of its kinetic energy on Hg. Under 40 cm⁻¹ the fit can be off by tens of cm⁻¹, and can hide a weak instability. A mode can be low because its atoms are heavy, so these shares needn't show which atom is held most loosely.", "At 300 K its phonons are strongly damped. Heat then also shifts their frequencies, which is left out, and can change the value by a third or more.", "In its harmonic spectrum, by frozen waves, a mode at Γ or on the zone's boundary is too soft, beside the calculation's noise, to be sure of its frequency or that it's real."]}, "run_times": {"this_property": ["Drawing of randomly displaced supercells: 1 s on 4 vCPUs (AMD EPYC).", "r²SCAN single point, 182 runs: from 13 s (24 atoms, 36 k-points) to 79 s (40 atoms, 60 k-points) on 16 vCPUs (AMD EPYC), summing to 74 min.", "phono3py and FourPhonon, phonon Boltzmann transport with three-phonon scattering and randomly sampled four-phonon processes, after a fit of force constants to given forces (8 atoms, 1,620 three-phonon q-points): 7.5 min on 16 vCPUs (Intel Xeon).", "Together these used 22 vCPU-hours."]}}